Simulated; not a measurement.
{"property": "capture of carriers at a defect's level", "host": "diamond", "formula": "C", "space_group": "Fd-3m", "defect": "In on a site of C", "symbol": "In_C", "level": "(0/-1)", "series": ["Capture at the levels of In_C in diamond", "Capture at the (0/-1) level of In_C in diamond, alone and with a neighbouring defect", "Capture at the (0/-1) level of defects on a site of C in diamond", "Capture at the (0/-1) level of In on a group-IV site, in several hosts"], "method": "Every value is calculated by DFT, and not measured, in our plane-wave PAW DFT code. Each is under its method's name: the screened hybrid HSE06; DD-r²SCAN, which is r²SCAN with a share of 1/ε∞ = 0.173 of unscreened exact exchange; the middle-range hybrid HISS; or plain r²SCAN, whose gap is too narrow. The cell has 216 sites, on r²SCAN's lattice, with a shifted 2×2×2 k-mesh and smooth cutoffs centred on 390 eV (HSE06, DD-r²SCAN, HISS and r²SCAN). Each charge's start came from a search of many sites, shapes and spins in r²SCAN and HSE06. HSE06 relaxed those starts. To find two states that a downhill path joins, one charge's structure is then given the other charge and relaxed. Each method relaxed both states at those spins, and followed each along the line through the minima, with closed shells kept unpolarised. Lower electronic states were searched for at both minima's structures, and not at the other points. The points take a looser SCF tolerance than the default, which moved a test's energy by under 0.2 meV. Where the carrier leaves its orbital on the defect, the difference of the two curves is extended as a straight line. Levels have Kumagai and Oba's correction (Phys. Rev. B 89, 195205), and count from that method's own band edges. Cross-sections follow Alkauskas, Yan and Van de Walle (Phys. Rev. B 90, 075202), on each method's anharmonic curves. All take HSE06's electron–phonon coupling with the bands within 26 meV of the edge, uncorrected for the cell's charge, and a point charge's Sommerfeld factor at HSE06's harmonic mean mass. That analysis is by our own code. There is no spin–orbit coupling, dispersion term, vibrational entropy or narrowing of the gap by vibrations.", "lab_check": {"result": "This kind missed most of the marks that were set before it was compared with measurements. Only its levels passed. The figures are HSE06's, mostly for Si, Ge and GaN, and no gate oxide or silicon nitride was checked.", "levels": "Passed in HSE06 and DD-r²SCAN, and missed in the other two. 55 of 57 were found, and missed by 0.13 eV on average (10% of the gap), and by up to 0.67. DD-r²SCAN's missed by 0.13, HISS's by 0.18 and r²SCAN's by 0.28. Differences within a host missed by 0.14 eV, which is 90% of their mean size, though those over 0.2 eV had the right sign in 93% of pairs. The only three in oxides (Ga₂O₃ and ZnO) were all about 0.4 eV too shallow (34 to 71% of their depth). HSE06's gaps of GaN and AlN are 8% too narrow, and the other hybrids' 5 to 16% too wide. Oxides' gaps may be further off.", "relaxation_energies": "Missed. 20 were too large by 0.17 eV on average (53% of the measured mean), as an offset and not a factor, and the other hybrids' were larger still. In GaN about 0.07 eV of that comes from how the measured ones are defined. Changes within a host were good to 28%, and those over 0.1 eV had the right sign in 96% of pairs. Ten phonon energies were 37% too low, largely as they leave out the ions beyond the cell.", "light": "Missed. All 16 energies were too low, by 0.45 eV on average (17%; DD-r²SCAN's missed by 12% and HISS's by 11%) and by up to 1.3 in ZnO, though changes over 0.2 eV within a host all had the right sign. Ten widths in GaN were within 11% on average, but their order was unreliable.", "cross_sections": "Missed badly. 30 of 44 got a value. The 16 that release under three times their relaxation energy were off by a median factor of 10, and by up to 10⁵. The other 14 were off by a median factor of about 6,000, and by up to 10¹⁰ or more, nearly all too low, as were all 7 at attractive centres.", "barriers": "Missed. The cross-sections' own had a value for only 11, which missed by 0.02 eV on average, or as much as their size. Of the 16 classical barriers on the curves, 8 were under 0.1 eV, and the rest were 0.12 to 2.3 eV. So a high barrier or a small cross-section here doesn't show that the real capture is slow."}, "known_error": "A random sample, of 69 levels of 25 defects, was repeated in HSE06 in a cell about twice as large, at one k-point. In gaps over 2 eV the levels moved by 0.3% of the gap on average, the relaxation energies by 1.5% of their mean and the barriers by 5% of theirs. In narrower gaps those were 1.3%, 7% and 27%, the last mostly in a few cases. Cross-sections typically moved under twofold, but at worst by over 10⁵ (in Ge). By the later, fuller set of those repeats, about one in nine distances between the minima, and one in seven Huang–Rhys factors, moved by 10% or more. Searching 26 crossings in all coordinates changed their barriers by about 20% of their mean, and lowered 5 by over 0.1 eV. In a small cell, VASP's HSE06 repeated 172 sums of the two relaxation energies to 0.3% of their mean in the wider gaps, and to 0.5% in the narrower. In one more it ended in another electronic state, and was 55% higher. A barrier that rests on an extended curve is rough. Searching 47 defects again, with three times the random moves, found a state that was over 0.1 eV lower at 5 of their 154 stable charges (3%), all in oxides.", "definitions": "Q is the mass-weighted distance along the straight line from the higher charge's minimum (x = 0) to the lower's (x = 1). A charge's relaxation energy is its energy at the other's structure above its own minimum. Its phonon energy is from the cell's curvature along Q about that minimum, and its Huang–Rhys factor counts the phonons in its relaxation. A barrier on the curves is the least classical energy at which the two states meet, with the carrier at its band's edge. Tunnelling or a crossing off the line can make a real activation energy far lower, and a repulsive centre's field adds to it. Marcus's is (released − λ)²/4λ, for the mean relaxation energy λ, where the two are within twofold. A capture is inverted if it releases more than the final charge's relaxation energy. Light's energies are vertical ones, between the level and that band's edge. They're given where they lie in the gap and both charges keep the carrier on the defect, and don't show that it glows. A width is at half height, for a Gaussian. It takes one vibration along the line for all those in the cell, and so is narrower than they would give wherever soft and stiff ones both take part. A cross-section is for direct capture by many phonons alone, into one final structure, and is the coefficient over √(3kT/m), with the density-of-states mass. It leaves out capture through excited or hydrogen-like states, other vibrations, Auger capture and light, so a real one can be far larger. The carrier is taken to be in its band, though many oxides trap holes by themselves. A host's atom between the sites, with an empty site beside it, has sometimes just swung aside by about 1 Å, with its bonds whole. A small v is a vacancy.", "notes_with_values_in_HSE06_unless_they_name_another_method": ["Some of these results are doubtful; see the notes after them."], "band_gap_eV": {"HSE06": 5.29, "DD-r²SCAN": 5.59, "HISS": 6.02, "r²SCAN": 4.36}, "level_above_valence_band_eV": {"HSE06": 1.62, "DD-r²SCAN": 1.79, "HISS": 1.88, "r²SCAN": 1.27}, "distance_between_the_minima_u½Å": {"HSE06": 0.49, "DD-r²SCAN": 0.48, "HISS": 0.48, "r²SCAN": 0.48}, "longest_move_of_an_atom_Å": {"HSE06": 0.03, "DD-r²SCAN": 0.03, "HISS": 0.04, "r²SCAN": 0.03}, "states": [{"charge": 0, "net_spin_μB": 1, "structure_in_HSE06": "One In lies on a 4-fold site of C, with 12 C at 1.89 to 2.61 Å. Only an atom's twelve nearest neighbours are counted, and others may be as near as the last.", "relaxation_energy_eV": {"HSE06": 0.17, "DD-r²SCAN": 0.18, "HISS": 0.2, "r²SCAN": 0.09}, "phonon_energy_meV": {"HSE06": 76, "DD-r²SCAN": 80, "HISS": 83, "r²SCAN": 73}, "Huang_Rhys_factor": {"HSE06": 2.3, "DD-r²SCAN": 2.3, "HISS": 2.4, "r²SCAN": 1.3}}, {"charge": -1, "net_spin_μB": 0, "structure_in_HSE06": "One In lies on a 4-fold site of C, with 12 C at 1.90 to 2.59 Å. Only an atom's twelve nearest neighbours are counted, and others may be as near as the last.", "relaxation_energy_eV": {"HSE06": 0.18, "DD-r²SCAN": 0.19, "HISS": 0.22, "r²SCAN": 0.16}, "phonon_energy_meV": {"HSE06": 82, "DD-r²SCAN": 86, "HISS": 90, "r²SCAN": 78}, "Huang_Rhys_factor": {"HSE06": 2.3, "DD-r²SCAN": 2.3, "HISS": 2.4, "r²SCAN": 2.0}}], "electron_capture": {"reaction": "In_C(0) + e⁻ → In_C(-1)", "centre": "neutral", "energy_released_eV": {"HSE06": 3.67, "DD-r²SCAN": 3.8, "HISS": 4.13, "r²SCAN": 3.09}, "barrier_on_the_curves_eV": {"HSE06": "over 2.5", "DD-r²SCAN": "over 2.5", "HISS": "over 2.5", "r²SCAN": "over 2.5"}, "Marcus's_barrier_eV": {"HSE06": "over 2.5", "DD-r²SCAN": "over 2.5", "HISS": "over 2.5", "r²SCAN": "over 2.5"}, "emitted_light_eV": {"HSE06": 3.49, "DD-r²SCAN": 3.6, "HISS": 3.92, "r²SCAN": 2.93}, "its_width_at_0_K_eV": {"HSE06": 0.29, "DD-r²SCAN": 0.3, "HISS": 0.33, "r²SCAN": 0.26}, "absorbed_light_that_frees_the_carrier_eV": {"HSE06": 3.84, "DD-r²SCAN": 3.98, "HISS": 4.34, "r²SCAN": 3.18}, "doubts_on_the_cross_section": "In HSE06 the capture releases over three times its relaxation energy, where one vibration gives far too little, and other routes usually take over.", "direct_multiphonon_cross_section_at_300_K_cm²": {"HSE06": "under 1e-24", "DD-r²SCAN": "under 1e-24", "HISS": "under 1e-24", "r²SCAN": "under 1e-24"}, "in_HSE06": {"coupling_eV_per_u½Å": 0.041, "coupling_taken_at": "In_C(0)", "Sommerfeld_factor_at_300_K": 1.0}}, "hole_capture": {"reaction": "In_C(-1) + h⁺ → In_C(0)", "centre": "attractive", "energy_released_eV": {"HSE06": 1.62, "DD-r²SCAN": 1.79, "HISS": 1.88, "r²SCAN": 1.27}, "barrier_rests_on_an_extended_curve_in": "HSE06, DD-r²SCAN, HISS and r²SCAN", "barrier_on_the_curves_eV": {"HSE06": "over 2.5", "DD-r²SCAN": "over 2.5", "HISS": "over 2.5", "r²SCAN": "over 2.5"}, "Marcus's_barrier_eV": {"HSE06": "over 2.5", "DD-r²SCAN": "over 2.5", "HISS": "over 2.5", "r²SCAN": "over 2.5"}, "emitted_light_eV": {"HSE06": 1.45, "DD-r²SCAN": 1.61, "HISS": 1.68, "r²SCAN": 1.18}, "its_width_at_0_K_eV": {"HSE06": 0.27, "DD-r²SCAN": 0.28, "HISS": 0.31}, "absorbed_light_that_frees_the_carrier_eV": {"HSE06": 1.81, "DD-r²SCAN": 1.98, "HISS": 2.1, "r²SCAN": 1.43}, "doubts_on_the_cross_section": "In HSE06 the capture releases over three times its relaxation energy, where one vibration gives far too little, and other routes usually take over. An attractive centre often captures much faster through its hydrogen-like states.", "direct_multiphonon_cross_section_at_300_K_cm²": {"HSE06": 1.5e-24, "DD-r²SCAN": "under 1e-24", "HISS": "under 1e-24", "r²SCAN": 5.3e-22}, "in_HSE06": {"coupling_eV_per_u½Å": 0.063, "coupling_taken_at": "In_C(0)", "Sommerfeld_factor_at_300_K": 16.0, "coefficient_at_300_K_cm³_per_s": 2.2e-17, "cross_section_cm²": {"150 K": 1.7e-24, "450 K": 3.3e-24}, "its_activation_energy_near_300_K_eV": 0.03}}, "agreement_between_methods": {"the_level_lies": {"in the gap's lower half": "HSE06, DD-r²SCAN, HISS and r²SCAN"}, "the_lower_barrier_on_the_curves_is": {"neither, within 0.05 eV or both too high": "HSE06, DD-r²SCAN, HISS and r²SCAN"}, "the_electron's_capture_is": {"inverted": "HSE06, DD-r²SCAN, HISS and r²SCAN"}, "the_hole's_capture_is": {"inverted": "HSE06, DD-r²SCAN, HISS and r²SCAN"}, "range_of_λ_among_the_hybrids_as_percent_of_its_mean": 17}, "atoms_in_HSE06": {"orbital_that_takes_the_carrier": "By Löwdin's projections at x = 0.5 and one k-point, which can make like atoms differ, it has 41% on C4 (mostly p) and 12% on In1 (mostly p), and 4% on the half of the atoms that is furthest from the defect.", "bonds_and_near_distances_that_change_most_Å_from_0_to_-1": ["C4–In1 1.955 → 1.897", "C5–In1 2.559 → 2.595", "C6–In1 2.559 → 2.595", "C7–In1 2.560 → 2.595", "C10–C12 1.538 → 1.511", "C9–C11 1.538 → 1.511"], "columns": "atom | place at x = 0, in Å from the defect's middle | move to x = 1, in Å | moments at x = 0 and 1, in μB", "nearest_atoms": ["In1 | 0.00 0.00 0.00 | -0.02 0.02 -0.02 | 0.13 0.00", "C1 | -1.14 -1.07 1.07 | 0.03 -0.01 0.01 | 0.03 0.00", "C2 | 1.07 1.14 1.07 | 0.01 -0.03 0.01 | 0.03 0.00", "C3 | 1.07 -1.07 -1.14 | 0.01 -0.01 0.03 | 0.03 0.00", "C4 | -1.13 1.13 -1.13 | 0.02 -0.02 0.02 | 0.32 0.00", "C5 | 1.81 0.05 1.81 | 0.01 0.00 0.01 | 0.01 0.00", "C6 | -0.05 -1.81 1.81 | 0.00 -0.01 0.01 | 0.01 0.00", "C7 | 1.81 -1.81 -0.05 | 0.01 -0.01 0.00 | 0.01 0.00", "C8 | -1.84 1.84 -0.03 | -0.01 0.01 -0.03 | 0.03 0.00", "C9 | -1.84 0.02 -1.84 | -0.01 0.03 -0.01 | 0.03 0.00", "C10 | -0.02 1.84 -1.84 | -0.03 0.01 -0.01 | 0.03 0.00", "C11 | -2.73 0.91 -2.73 | -0.01 -0.01 -0.01 | 0.04 0.00", "C12 | -0.91 2.73 -2.73 | 0.01 0.01 -0.01 | 0.04 0.00"]}, "curves_in_HSE06": {"columns": "x | Q in u½Å | the cell's energy in eV above its own minimum, of In_C(0) | of In_C(-1). Brackets mark a point that the curve leaves out, as one charge's electrons are changing their state there or before it, and a dash one that wasn't obtained.", "points": ["-4.21 | -2.07 | 2.584 | 4.196", "-3.03 | -1.49 | 1.385 | 2.629", "-1.93 | -0.95 | 0.587 | 1.460", "-0.91 | -0.45 | 0.134 | 0.644", "0.00 | 0.00 | 0.000 | 0.184", "0.25 | 0.12 | 0.010 | 0.104", "0.50 | 0.25 | 0.042 | 0.047", "0.75 | 0.37 | 0.097 | 0.012", "1.00 | 0.49 | 0.173 | 0.000", "1.86 | 0.91 | (0.272) | 0.148", "2.72 | 1.34 | – | 0.614", "3.57 | 1.75 | – | 1.415", "4.43 | 2.17 | – | 2.617"]}, "host_crystal": {"primitive_cell_Å": ["0.0000 1.7799 -1.7799", "-1.7799 -1.7799 0.0000", "0.0000 1.7799 1.7799"], "supercell_matrix": [[-3, 0, 3], [-3, 0, -3], [-3, -6, -3]], "nearest_image_Å": 10.7, "means_over_directions_in_r²SCAN": {"optical_permittivity": 5.78, "static_permittivity": 5.78}, "masses_of_one_band_and_valley_in_HSE06": {"electron": {"density_of_states": 0.48, "harmonic_mean": 0.37}, "hole": {"density_of_states": 0.61, "harmonic_mean": 0.33}}}, "notes_on_the_results": {"notes_with_values_in_HSE06_unless_they_name_another_method": ["In r²SCAN the carrier changes its orbital on the defect between the minima. The curves keep to one orbital, so barriers beyond that change are less sure."]}, "run_times": ["HSE06 relaxation and search for lower electronic states in our DFT code, 3 runs (216 atoms): 21 to 27 s each on one H100.", "HSE06 in our DFT code: both charges' relaxations, the points of both curves, and the searches for lower electronic states (216 atoms): 195 s on one H100.", "HSE06 relaxation of the perfect supercell, and band edges in the primitive cell, in our DFT code (216 atoms): 9 s on one H200.", "HSE06 electron–phonon couplings with the band edges in our DFT code (216 atoms): 117 s on one H100.", "DD-r²SCAN in our DFT code: both charges' relaxations, the points of both curves, and the searches for lower electronic states (216 atoms): 186 s on one H100.", "DD-r²SCAN relaxation of the perfect supercell, and band edges in the primitive cell, in our DFT code (216 atoms): 15 s on one H200.", "HISS in our DFT code: both charges' relaxations, the points of both curves, and the searches for lower electronic states (216 atoms): 208 s on one H100.", "HISS relaxation of the perfect supercell, and band edges in the primitive cell, in our DFT code (216 atoms): 27 s on one H200.", "r²SCAN in our DFT code: both charges' relaxations, the points of both curves, and the searches for lower electronic states (216 atoms): 1,057 s on 32 vCPUs (Intel Xeon 6975P-C).", "r²SCAN relaxation of the perfect supercell, and band edges in the primitive cell, in our DFT code (216 atoms): 27 s on 32 vCPUs (Intel Xeon)."]}